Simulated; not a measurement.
{"formula": "K3TaBr8", "space_group": "P6_3mc", "property": "electric field gradients and quadrupole couplings", "method": {"name": "r²SCAN+rVV10", "program": "dft", "known_error": "In our tests on 74 crystals, 83 quadrupole couplings of various elements lay typically 10% from the measured ones, and within 25% four times in five, though small ones can be far off."}, "notes": ["The gradients are for atoms at rest. Vzz is the tensor's principal value of largest size. A coupling is the size of eQVzz/h, for the isotope's tabulated quadrupole moment Q (Stone, IAEA, INDC(NDS)-0833, 2021). A site's number counts its element's sites in the structure's order.", "Spin–orbit coupling is left out, which can move the gradients at and beside Ta. In our tests it moved some heavy elements' by next to nothing, and Bi's in Bi₂Se₃ by over half.", "The remaining notes are on the crystal's structure and ground state.", "The gap of a halide in r²SCAN+rVV10 is typically 25 to 35% too narrow, by our tests.", "With spin–orbit coupling a gap in r²SCAN+rVV10 is usually too narrow, so it needn't be nearer the real one than the gap without."], "structure": {"cell": {"a": 9.785, "c": 9.415}, "sites": [["K", "6c", 0.1519, 0.8481, 0], ["Ta", "2b", "1/3", "2/3", 0.4514], ["Br", "2a", 0, 0, 0.2689], ["Br", "2b", "1/3", "2/3", 0.9595], ["Br", "6c", 0.2117, 0.7883, 0.6109], ["Br", "6c", 0.4548, 0.5452, 0.3037]], "relaxed_in": "r²SCAN+rVV10", "starting_structure": "a calculated one from the Alexandria database"}, "values": {"sites": {"K": {"Vzz_1e21_V_per_m2": -2.03, "asymmetry": 0.09, "isotope": "39K", "quadrupole_coupling_size_MHz": 2.96, "highest_NQR_line_MHz": 1.48}, "Ta": {"Vzz_1e21_V_per_m2": -0.82, "asymmetry": 0.0, "isotope": "181Ta", "quadrupole_coupling_size_MHz": 62.8, "highest_NQR_line_MHz": 13.4}, "Br1": {"Vzz_1e21_V_per_m2": 2.38, "asymmetry": 0.0, "Vzz_axis": "along c", "isotope": "79Br", "quadrupole_coupling_size_MHz": 17.8, "highest_NQR_line_MHz": 8.89}, "Br2": {"Vzz_1e21_V_per_m2": -3.6, "asymmetry": 0.0, "Vzz_axis": "along c", "isotope": "79Br", "quadrupole_coupling_size_MHz": 26.9, "highest_NQR_line_MHz": 13.4}, "Br3": {"Vzz_1e21_V_per_m2": 20.4, "asymmetry": 0.01, "Vzz_axis": "towards a neighbouring Ta", "isotope": "79Br", "quadrupole_coupling_size_MHz": 153, "highest_NQR_line_MHz": 76.3}, "Br4": {"Vzz_1e21_V_per_m2": 17.8, "asymmetry": 0.11, "Vzz_axis": "towards a neighbouring Ta", "isotope": "79Br", "quadrupole_coupling_size_MHz": 133, "highest_NQR_line_MHz": 66.5}}}, "ground_state": {"method": "r²SCAN+rVV10", "program": "dft", "energy_above_hull_meV_per_atom": 48, "magnetic_order": "none"}, "notes_on_the_results": {"notes": ["By Löwdin's projections, Br2's p orbital along the axis of Vzz holds 1.95 electrons, and the two across it 1.92 each on average; Br3's p orbital along the axis of Vzz holds 1.68 electrons, and the two across it 1.85 each on average; Br4's p orbital along the axis of Vzz holds 1.65 electrons, and the two across it 1.82 each on average. These counts move charge from anions to cations, so they compare only between sites with like neighbours, and to about 0.03 electron. In our tests an imbalance of under 0.2 electron followed the gradient poorly."]}, "run_times": {"this_property": ["r²SCAN+rVV10 single point with electric field gradients (24 atoms, 4×4×4 k-mesh): 17 s on 16 vCPUs (Intel Xeon).", "r²SCAN+rVV10 single point (24 atoms, 4×4×4 k-mesh): 28 s on 16 vCPUs (Intel Xeon).", "Together these used 12 vCPU-minutes."]}}